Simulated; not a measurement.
{"formula": "CsFeScF6", "space_group": "C2", "property": "electric field gradients and quadrupole couplings", "method": {"name": "r²SCAN+U (U = 2.5 eV on Fe)", "program": "dft", "known_error": "In our tests on 74 crystals, none a known magnet or with a U, 83 quadrupole couplings lay typically 10% from the measured ones, but small ones can be far off, and in four salts with nearly degenerate d orbitals Fe's Mössbauer splittings were mostly 1.6 to 3 times too large."}, "notes": ["The gradients are for atoms at rest. Vzz is the tensor's principal value of largest size. A coupling is the size of eQVzz/h, for the isotope's tabulated quadrupole moment Q (Stone, IAEA, INDC(NDS)-0833, 2021). A site's number counts its element's sites in the structure's order.", "The gradients are those of the magnetic state, whose order, uneven filling of the orbitals or slight distortion can give a site a gradient or an asymmetry that the structure's symmetry forbids. Where it makes a site's atoms differ, the largest is given. An NQR line leaves out the hyperfine field of that order, which would split it.", "The remaining notes are on the crystal's structure and ground state.", "In our tests on five chlorides and bromides, the gap in r²SCAN with a U was up to 1.5 eV too narrow. We have tested no fluoride, whose gap may be several eV too narrow.", "r²SCAN+U can choose the wrong magnetic order, or give one to a crystal that really has none.", "With a U, an order of the d orbitals can distort a crystal far more than it really does."], "caution": "The crystal's structure or ground state is in some doubt; see the notes after the results.", "values": {"sites": {"Cs": {"Vzz_1e21_V_per_m2": -7.27, "asymmetry": 0.18, "isotope": "133Cs", "quadrupole_coupling_size_MHz": 0.603, "highest_NQR_line_MHz": 0.129}, "Fe": {"Vzz_1e21_V_per_m2": 19.8, "asymmetry": 0.13}, "Sc": {"Vzz_1e21_V_per_m2": 0.8, "asymmetry": 0.17, "Vzz_axis": "at 62° to its shortest bond (to F)", "isotope": "45Sc", "quadrupole_coupling_size_MHz": 4.25, "highest_NQR_line_MHz": 0.907}, "F1": {"Vzz_1e21_V_per_m2": 3.4, "asymmetry": 0.72}, "F2": {"Vzz_1e21_V_per_m2": 3.04, "asymmetry": 0.78}, "F3": {"Vzz_1e21_V_per_m2": 3.32, "asymmetry": 0.55}}}, "structure": {"cell": {"a": 5.521, "b": 9.734, "c": 6.412, "beta": 90.16}, "sites": [["Cs", "2a", 0, 0, 0], ["Fe", "2b", 0, 0.3345, 0.5], ["Sc", "2b", 0, 0.6662, 0.5], ["F", "4c", 0.1056, 0.5024, 0.3252], ["F", "4c", 0.184, 0.7987, 0.3194], ["F", "4c", 0.1928, 0.19, 0.3298]], "relaxed_in": "r²SCAN+U (U = 2.5 eV on Fe)", "starting_structure": "a calculated one from the Alexandria database"}, "ground_state": {"method": "r²SCAN+U", "program": "dft", "energy_above_hull_meV_per_atom": 33, "magnetic_order": "ferromagnetic", "kind_of_order_is_decided_in_this_method": false}, "notes_on_the_results": {"notes": ["The remaining notes are on the crystal's structure and ground state.", "The crystal's relaxation began in space group P312 with 9 atoms in the primitive cell, and didn't keep that symmetry.", "The magnetic order is undecided, since the lowest states are too close to rank with confidence.", "The electrons with a U may settle in several states, and this is the lowest that a search found in this cell."]}, "run_times": {"this_property": ["r²SCAN+U single point with electric field gradients (9 atoms, 240 k-points, spin-polarised): 35 s on 16 vCPUs (Intel Xeon)."]}}